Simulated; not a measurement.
{"formula": "ZnS", "space_group": "F-43m", "property": "a dopant's or impurity's charge states, levels and formation energy", "of": {"defect": "Pd on Zn's site"}, "series": ["Guests on Zn's site in ZnS (F-43m)", "Pd on Zn's site in different crystals"], "results": {"r²SCAN": {"method": {"name": "r²SCAN supercell at one k-point, searched from several starting structures in PBEsol, corrected for its size, and set against HSE06's band edges, with the energies of the states that are stable or nearly so from a larger supercell of 128 atoms", "program": "VASP 6.6.1 for the supercells and the alignment of the band edges, and our DFT code for the host's permittivities, gap in HSE06 and competing phases, with our own scripts for the search, the relaxations and the size correction", "known_error": "As it's run here, against 33 measured levels of 4d and 5d metals on a site (21 in Si or Ge), this method was 0.18 eV off on average, or 14% of the gap (35% at worst), and mostly too high, where guessing mid-gap is 26% off. Any that it didn't find in the gap (5) count as at its edge. That passed our mark. The tests of the method as it's run here weren't blind: the calculation, and our rules for which values count, were refined after results on those cases had been seen, though nothing was fitted to them. Formation energies were checked only for 8 interstitial 3d metals in Si, and were 0.43 eV (16%) from measured ones on average, and mostly too low.", "formation_energies": "They are VASP's, all raised by 0.01 eV, which is our DFT code's difference from it on single points at a charge of 0, each with its own elements. That is because VASP's PAW files here are lighter."}, "values": {"host_band_gap_in_HSE06_eV": 3.38, "stable_charges": [1, 0, -1, -2], "transition_levels": [{"charges": "+1/0", "above_valence_band_eV": 0.71, "below_conduction_band_eV": 2.67}, {"charges": "0/-1", "above_valence_band_eV": 1.81, "below_conduction_band_eV": 1.57}, {"charges": "-1/-2", "above_valence_band_eV": 2.98, "below_conduction_band_eV": 0.4}], "formation_energy_with_fermi_level_at_valence_band_top_eV": {"+2": 1.44, "+1": 1.03, "0": 1.75, "-1": 3.56, "-2": 6.54}, "formation_energy_with_fermi_level_in_mid_gap_eV": 1.75, "growth_for_these_energies": {"favours_the_defect": "most", "chemical_potentials_from_elements_at_0_K_eV": {"Pd": -0.14, "Zn": -1.17}, "in_equilibrium_with": ["solid PdS from the Materials Project"]}, "unpaired_electrons": {"+1": 3, "0": 2, "-1": 1, "-2": 0}, "capture_of_a_carrier": {"charge_before": -1, "captures": "hole", "zero_phonon_line_eV": 1.81, "relaxation_energy_eV": 0.28, "mean_phonon_energy_meV": 28, "huang_rhys_factor": 10.2, "classical_barrier_to_nonradiative_capture_eV": 2.06, "emission_peak_if_radiative_eV": 1.53, "emission_width_at_300_K_eV": 0.3}}, "bader_charges": {"method": "Bader's partition of r²SCAN's density in our DFT code, on VASP's structures and spins, in units of e. They are usually much smaller than formal charges.", "by_the_cell's_charge": {"+1": {"guest": 0.55, "atom_that_it_replaces": 0.97, "nearest_neighbours": [{"element": "S", "count": 4, "mean_charge": -0.78, "in_the_perfect_crystal": -0.97}]}, "0": {"guest": 0.46, "atom_that_it_replaces": 0.97, "nearest_neighbours": [{"element": "S", "count": 4, "mean_charge": -0.85, "in_the_perfect_crystal": -0.97}]}, "−1": {"guest": 0.27, "atom_that_it_replaces": 0.97, "nearest_neighbours": [{"element": "S", "count": 4, "mean_charge": -0.92, "in_the_perfect_crystal": -0.97}]}, "−2": {"guest": -0.04, "atom_that_it_replaces": 0.97, "nearest_neighbours": [{"element": "S", "count": 3, "mean_charge": -0.95, "in_the_perfect_crystal": -0.97}]}}}, "second_code": {"method": "Our DFT code repeated the stable states in r²SCAN as single points on VASP's structures and spins, with its own PAW files and its own energies of the elements. It then searched each for a lower electronic state, with the spin free and the atoms held. The structures, the band edges, any change in a larger supercell and any hydrogen-like estimate are taken from the first calculation, so those aren't checked.", "levels_above_valence_band": {"(+1/0)": {"VASP_eV": 0.71, "dft_eV": 0.71, "difference_as_percent_of_the_gap": -0.1}, "(0/−1)": {"VASP_eV": 1.81, "dft_eV": 1.79, "difference_as_percent_of_the_gap": -0.4}, "(−1/−2)": {"VASP_eV": 2.98, "dft_eV": 2.98, "difference_as_percent_of_the_gap": 0.0}}, "formation_energy_from_the_elements_in_mid_gap": {"VASP_eV": 2.77, "dft_eV": 2.77, "difference_as_percent": 0.3}, "search_by_charge": {"+1": "It found no state more than 0.05 eV lower.", "0": "It found no state more than 0.05 eV lower.", "−1": "It found no state more than 0.05 eV lower.", "−2": "It found no state more than 0.05 eV lower."}}, "g0w0": {"method": "Our DFT code ran G₀W₀ from r²SCAN, without spin–orbit coupling, on the host's own cell, with a k-mesh of 4×4×4, and on the defect's closed shells, with the supercell's 54 sites and one k-point. A closed shell's quasiparticle gives the level with the atoms held, and our own code corrects that for the cell's size, taking its charge as a point. VASP's energy of the relaxation that follows is added where an electron leaves, and subtracted where one arrives. A level that takes several electrons at once is the mean of its steps. These levels weren't converged in the cell's size or checked against measurements, and a d or f level can depend strongly on the functional from which G₀W₀ starts.", "host's_gap_eV": 3.76, "levels": {"(−1/−2)": {"r²SCAN's_level_as_percent_of_HSE06's_gap": 88, "G₀W₀'s_level_above_its_valence_band_eV": 3.42, "as_percent_of_its_gap": 91, "steps": [{"from_charge": -2, "to_charge": -1, "G₀W₀'s_level_with_the_atoms_held_eV": 3.0, "r²SCAN's_relaxation_energy_eV": 0.41, "change_in_a_larger_supercell_eV": 0.01}]}}}}, "HSE06": {"method": {"name": "HSE06 supercell at one k-point, with the atoms relaxed from where r²SCAN left them after a search in PBEsol, and corrected for its size, with r²SCAN's changes of energy in a larger supercell of 128 atoms", "program": "Our DFT code, after the semilocal runs in VASP 6.6.1, with our own scripts for the search, the relaxations and the size correction", "known_error": "As it's run here, against 33 measured levels of 4d and 5d metals on a site (21 in Si or Ge), this method was 0.12 eV off on average, or 10% of the gap (32% at worst), and mostly too high, where guessing mid-gap is 26% off. Any that it didn't find in the gap (6) count as at its edge. That passed our mark. The tests of the method as it's run here weren't blind: the calculation, and our rules for which values count, were refined after results on those cases had been seen, though nothing was fitted to them."}, "values": {"host_band_gap_eV": 3.38, "stable_charges": [1, 0, -1, -2], "transition_levels": [{"charges": "+1/0", "above_valence_band_eV": 0.48, "below_conduction_band_eV": 2.9}, {"charges": "0/-1", "above_valence_band_eV": 1.65, "below_conduction_band_eV": 1.72}, {"charges": "-1/-2", "above_valence_band_eV": 3.11, "below_conduction_band_eV": 0.27}], "capture_of_a_carrier": {"charge_before": 0, "captures": "electron", "zero_phonon_line_eV": 1.72, "relaxation_energy_eV": 0.32, "mean_phonon_energy_meV": 31, "huang_rhys_factor": 10.5, "classical_barrier_to_nonradiative_capture_eV": 1.51, "emission_peak_if_radiative_eV": 1.4, "emission_width_at_300_K_eV": 0.32}}}, "DD-RSH-CAM": {"method": {"name": "DD-RSH-CAM supercell at one k-point, with the atoms relaxed from where r²SCAN left them after a search in PBEsol, and corrected for its size, with r²SCAN's changes of energy in a larger supercell of 128 atoms", "program": "Our DFT code, after the semilocal runs in VASP 6.6.1, with our own scripts for the search, the relaxations and the size correction", "known_error": "As it's run here, against 31 measured levels of 4d and 5d metals on a site (21 in Si or Ge), this method was 0.17 eV off on average, or 13% of the gap (32% at worst), and mostly too high, where guessing mid-gap is 25% off. Any that it didn't find in the gap (6) count as at its edge. That passed our mark. It gave no value for 2 more. The tests of the method as it's run here weren't blind: the calculation, and our rules for which values count, were refined after results on those cases had been seen, though nothing was fitted to them."}, "values": {"host_band_gap_eV": 4.09, "stable_charges": [1, 0, -1, -2], "transition_levels": [{"charges": "+1/0", "above_valence_band_eV": 0.73, "below_conduction_band_eV": 3.36}, {"charges": "0/-1", "above_valence_band_eV": 2.08, "below_conduction_band_eV": 2.01}, {"charges": "-1/-2", "above_valence_band_eV": 3.79, "below_conduction_band_eV": 0.3}], "capture_of_a_carrier": {"charge_before": -1, "captures": "hole", "zero_phonon_line_eV": 2.08, "relaxation_energy_eV": 0.35, "mean_phonon_energy_meV": 29, "huang_rhys_factor": 12.1, "classical_barrier_to_nonradiative_capture_eV": 2.19, "emission_peak_if_radiative_eV": 1.74, "emission_width_at_300_K_eV": 0.33}}}}, "agreement": "The functionals r²SCAN, HSE06 and DD-RSH-CAM agree that this defect can turn positive (a donor level) or negative (an acceptor level), and that it is stable at a charge of +1, 0, −1 and −2. A level counts here however deep it is, and needn't dope the crystal. Of the levels that can be compared, (+1/0) differs most: r²SCAN, HSE06 and DD-RSH-CAM put it 21%, 14% and 18% of the way up their gaps, and differ by 7% of the gap. These results aren't independent: the hybrids start from r²SCAN's structures and spins, or from each other's, and try no other charge, and r²SCAN takes HSE06's band edges.", "formation_energy_from_the_elements_in_mid_gap": {"about": "The guest comes from its element at 0 K, and any atom that it replaces returns to its own, so no compound limits their chemical potentials. The Fermi level is in the middle of HSE06's gap, and each method has its own lowest charge there. The elements have r²SCAN's structures and magnetic orders in each method, but for weak moments and moves worth under 0.05 eV, and any change that r²SCAN found in a larger supercell is added in each. Unless it's noted otherwise, the r²SCAN and rev-vdW-DF2 values are VASP's, shifted by our DFT code's difference from it on single points in r²SCAN. The HSE06 value comes from the same code and supercells as its levels, with no dispersion forces. The rev-vdW-DF2 value comes from single points in VASP on r²SCAN's structures and spins, at each charge within 0.5 eV of the lowest in r²SCAN. HSE06's and rev-vdW-DF2's formation energies haven't been checked against measurements. The charge in mid-gap is 0 in r²SCAN, −1 in HSE06, 0 in rev-vdW-DF2. HSE06's value rests on elemental Pd, and a hybrid is poorly suited to a metal with partly filled d bands.", "r²SCAN": {"program": "VASP, shifted towards our DFT code", "charge": 0, "energy_eV": 2.77}, "HSE06": {"program": "our DFT code", "charge": -1, "energy_eV": 2.58, "by_charge_with_fermi_level_at_valence_band_top_eV": {"+1": 2.13, "0": 2.61, "−1": 4.27, "−2": 7.37}}, "rev-vdW-DF2": {"program": "VASP, shifted towards our DFT code", "charge": 0, "energy_eV": 2.76}, "agreement": {"on_the_sign": "they agree", "spread_eV": 0.19, "spread_as_percent_of_the_mean_size": 7}}, "explaining_quantities": {"about": "These are for the first supercell, and the charges that came out stable, except those whose energy is only an estimate. Each functional relaxes from the last one's structure, and stops once it's predicted to gain under 8 meV more (16 in r²SCAN, after its first step), so distances may be a few hundredths of an Å off its own minimum, or still the last one's. One k-point can split bonds that should be equal, by as much as 6% for a soft centre in a narrow gap, and so a splitting of that size doesn't show a real distortion. A guest's move off its site may be false too. Orbitals are Kohn–Sham ones at the supercell's one k-point, which misses the band edges, and count from that functional's own valence-band top with no correction for the cell's charge, so they aren't transition levels. The nearest atoms needn't all be bonded.", "host_band_edges_on_r²SCAN's_structure_with_the_mean_potentials_aligned": {"r²SCAN": {"valence_band_top_eV": 0.0, "conduction_band_bottom_eV": 2.7}, "HSE06": {"valence_band_top_eV": -0.45, "conduction_band_bottom_eV": 2.92}}, "host_static_permittivity_in_r²SCAN_principal_values": [8.5, 8.5, 8.5], "r²SCAN": {"moments_and_shares": "within VASP's atomic spheres", "nearest_atoms_of_the_replaced_atom_Å": {"S": [2.33, 2.33, 2.34, 2.34]}, "by_charge": {"+1": {"nearest_atoms_Å": {"S": [2.38, 2.38, 2.39, 2.39]}, "guest_off_its_site_Å": 0.05, "largest_move_of_a_host_atom_Å": 0.08, "the_cell's_moment_μB": 3, "moment_on_the_guest_μB": 1.14, "highest_filled_orbital": {"eV": 0.0, "percent_on_the_guest": 12}, "lowest_empty_orbital": {"eV": 0.39, "percent_on_the_guest": 55}}, "0": {"nearest_atoms_Å": {"S": [2.39, 2.4, 2.43, 2.43]}, "guest_off_its_site_Å": 0.19, "largest_move_of_a_host_atom_Å": 0.2, "the_cell's_moment_μB": 2, "moment_on_the_guest_μB": 0.96, "highest_filled_orbital": {"eV": 0.3, "percent_on_the_guest": 56}, "lowest_empty_orbital": {"eV": 1.1, "percent_on_the_guest": 61}}, "-1": {"nearest_atoms_Å": {"S": [2.4, 2.4, 2.45, 2.45]}, "guest_off_its_site_Å": 0.04, "largest_move_of_a_host_atom_Å": 0.14, "the_cell's_moment_μB": 1, "moment_on_the_guest_μB": 0.6, "highest_filled_orbital": {"eV": 1.39, "percent_on_the_guest": 69}, "lowest_empty_orbital": {"eV": 1.84, "percent_on_the_guest": 70}}, "-2": {"nearest_atoms_Å": {"S": [2.32, 2.33, 2.39, 2.97]}, "guest_off_its_site_Å": 0.72, "largest_move_of_a_host_atom_Å": 0.19, "the_cell's_moment_μB": 0, "highest_filled_orbital": {"eV": 1.99, "percent_on_the_guest": 72}, "lowest_empty_orbital": {"eV": 3.71, "percent_on_the_guest": 2}}}}, "HSE06": {"moments_and_shares": "Hirshfeld's and Voronoi's, in our DFT code", "nearest_atoms_of_the_replaced_atom_Å": {"S": [2.33, 2.33, 2.34, 2.34]}, "by_charge": {"+1": {"nearest_atoms_Å": {"S": [2.36, 2.36, 2.36, 2.36]}, "guest_off_its_site_Å": 0.05, "largest_move_of_a_host_atom_Å": 0.06, "the_cell's_moment_μB": 3, "moment_on_the_guest_μB": 1.25, "highest_filled_orbital": {"eV": -0.06, "percent_on_the_guest": 6}, "lowest_empty_orbital": {"eV": 1.11, "percent_on_the_guest": 44}}, "0": {"nearest_atoms_Å": {"S": [2.37, 2.38, 2.4, 2.4]}, "guest_off_its_site_Å": 0.21, "largest_move_of_a_host_atom_Å": 0.19, "the_cell's_moment_μB": 2, "moment_on_the_guest_μB": 1.06, "highest_filled_orbital": {"eV": 0.08, "percent_on_the_guest": 13}, "lowest_empty_orbital": {"eV": 1.89, "percent_on_the_guest": 50}}, "-1": {"nearest_atoms_Å": {"S": [2.37, 2.37, 2.43, 2.44]}, "guest_off_its_site_Å": 0.05, "largest_move_of_a_host_atom_Å": 0.13, "the_cell's_moment_μB": 1, "moment_on_the_guest_μB": 0.67, "highest_filled_orbital": {"eV": 1.15, "percent_on_the_guest": 48}, "lowest_empty_orbital": {"eV": 2.91, "percent_on_the_guest": 61}}, "-2": {"nearest_atoms_Å": {"S": [2.3, 2.31, 2.38, 2.96]}, "guest_off_its_site_Å": 0.73, "largest_move_of_a_host_atom_Å": 0.18, "the_cell's_moment_μB": 0, "highest_filled_orbital": {"eV": 1.95, "percent_on_the_guest": 55}, "lowest_empty_orbital": {"eV": 4.43, "percent_on_the_guest": 1}}}}, "DD-RSH-CAM": {"moments_and_shares": "Hirshfeld's and Voronoi's, in our DFT code", "nearest_atoms_of_the_replaced_atom_Å": {"S": [2.33, 2.33, 2.34, 2.34]}, "by_charge": {"+1": {"nearest_atoms_Å": {"S": [2.35, 2.35, 2.35, 2.35]}, "guest_off_its_site_Å": 0.05, "largest_move_of_a_host_atom_Å": 0.06, "the_cell's_moment_μB": 3, "moment_on_the_guest_μB": 1.34, "highest_filled_orbital": {"eV": -0.11, "percent_on_the_guest": 3}, "lowest_empty_orbital": {"eV": 1.91, "percent_on_the_guest": 38}}, "0": {"nearest_atoms_Å": {"S": [2.37, 2.38, 2.4, 2.4]}, "guest_off_its_site_Å": 0.23, "largest_move_of_a_host_atom_Å": 0.2, "the_cell's_moment_μB": 2, "moment_on_the_guest_μB": 1.19, "highest_filled_orbital": {"eV": 0.01, "percent_on_the_guest": 7}, "lowest_empty_orbital": {"eV": 2.83, "percent_on_the_guest": 54}}, "-1": {"nearest_atoms_Å": {"S": [2.39, 2.39, 2.44, 2.45]}, "guest_off_its_site_Å": 0.05, "largest_move_of_a_host_atom_Å": 0.14, "the_cell's_moment_μB": 1, "moment_on_the_guest_μB": 0.75, "highest_filled_orbital": {"eV": 1.1, "percent_on_the_guest": 43}, "lowest_empty_orbital": {"eV": 4.17, "percent_on_the_guest": 63}}, "-2": {"nearest_atoms_Å": {"S": [2.3, 2.31, 2.38, 2.93]}, "guest_off_its_site_Å": 0.74, "largest_move_of_a_host_atom_Å": 0.18, "the_cell's_moment_μB": 0, "highest_filled_orbital": {"eV": 2.02, "percent_on_the_guest": 52}, "lowest_empty_orbital": {"eV": 5.19, "percent_on_the_guest": 1}}}}}, "structure": {"host": {"relaxed_in": "r²SCAN", "relaxed_by": "our DFT code", "cell": {"a": 5.39}, "sites": [["Zn", "4a", 0, 0, 0], ["S", "4c", 0.25, 0.25, 0.25]], "starting_structure": "a measured one from the Crystallography Open Database"}, "defect_in_r²SCAN": {"supercell_vectors_Å": [[-8.085, 0.0, 8.085], [0.0, 8.085, 8.085], [-8.085, 8.085, 0.0]], "the_16_nearest_atoms_from_the_guest_by_charge_Å": {"+1": [["S", -1.36, 1.41, -1.36], ["S", 1.36, 1.42, 1.35], ["S", 1.39, -1.34, -1.4], ["S", -1.4, -1.34, 1.39], ["Zn", 2.72, -2.67, 0.02], ["Zn", 0.02, -2.67, 2.72], ["Zn", -0.03, -2.67, -2.73], ["Zn", -2.73, -2.67, -0.03], ["Zn", 2.71, 0.04, 2.71], ["Zn", -2.72, 0.04, -2.71], ["Zn", 2.71, 0.09, -2.73], ["Zn", -2.73, 0.09, 2.72], ["Zn", -0.04, 2.76, 2.7], ["Zn", 2.7, 2.76, -0.04], ["Zn", 0.03, 2.76, -2.71], ["Zn", -2.71, 2.76, 0.03]], "0": [["S", 1.48, 1.15, 1.48], ["S", -1.48, 1.17, -1.49], ["S", 1.34, -1.52, -1.34], ["S", -1.34, -1.52, 1.35], ["Zn", 2.71, 2.5, 0.02], ["Zn", 0.02, 2.5, 2.71], ["Zn", -2.71, 2.5, -0.03], ["Zn", -0.02, 2.5, -2.71], ["Zn", 2.7, -0.18, -2.7], ["Zn", -2.7, -0.18, 2.7], ["Zn", -2.76, -0.24, -2.76], ["Zn", 2.76, -0.24, 2.76], ["Zn", -2.69, -2.86, 0.0], ["Zn", 0.0, -2.86, -2.69], ["Zn", 2.69, -2.86, 0.0], ["Zn", 0.0, -2.87, 2.69]], "-1": [["S", -1.33, -1.46, 1.35], ["S", 1.34, -1.46, -1.34], ["S", -1.42, 1.39, -1.43], ["S", 1.42, 1.38, 1.44], ["Zn", 2.66, -0.08, -2.65], ["Zn", -2.65, -0.08, 2.66], ["Zn", -2.69, 2.66, -0.03], ["Zn", 2.69, 2.66, 0.04], ["Zn", -0.03, 2.67, -2.7], ["Zn", 0.03, 2.67, 2.7], ["Zn", -2.69, -0.01, -2.69], ["Zn", 2.69, -0.01, 2.7], ["Zn", -2.68, -2.73, 0.01], ["Zn", 2.68, -2.74, 0.0], ["Zn", 0.0, -2.74, -2.68], ["Zn", 0.01, -2.74, 2.69]], "-2": [["S", -1.85, 0.92, -1.06], ["S", 1.07, 0.91, 1.86], ["S", 1.04, -1.91, -1.01], ["S", -1.66, -1.81, 1.68], ["Zn", -0.35, 2.12, -2.24], ["Zn", 2.28, 2.13, 0.38], ["Zn", 2.31, -0.53, -2.28], ["Zn", -3.06, 2.19, 0.35], ["Zn", -0.33, 2.19, 3.08], ["S", 1.01, 3.56, -0.98], ["Zn", -3.06, -0.49, -2.32], ["Zn", 2.34, -0.49, 3.07], ["S", 1.01, 0.84, -3.68], ["S", 3.7, 0.84, -0.98], ["Zn", -0.32, -3.17, -2.29], ["Zn", 2.31, -3.17, 0.35]]}}}, "notes": {"on all the methods": ["Charges from +2 to −2 were calculated, in a supercell of 54 atoms whose images lie 11.4 Å apart. There, at one mean-value k-point, away from Γ, VASP relaxed 44 defect structures with PBEsol, and then, with r²SCAN, the best at each charge that the defect held. A relaxation stops, often at its first step in the second functional, once it is predicted to gain under 4 meV more in the first or 8 meV in the second (16 after its first step), and that gain is counted. One that runs out of steps may have up to 50 meV left. The size correction (after Kumagai and Oba) uses a static permittivity of 8.5. Of the structures in PBEsol, 20 began from random distortions, at charges of +2, +1, 0, −1 and −2. Where PBEsol left other forms near the best there, the lowest few were relaxed in r²SCAN too. Last, three in PBEsol began from the best structure of a nearby charge. That stage found no clearly lower state that is counted. Since the first supercell's size can decide between close structures, three more of them, at charges of −1 and −2, were relaxed in r²SCAN in a larger one too. No clearly lower state came of that.", "An electron that might trap itself beside it wasn't sought.", "Only the nearest neighbours are listed, so longer bonds may be left out.", "Every value leaves out spin–orbit coupling, which in r²SCAN narrows the host's gap by 0.02 eV (1%).", "The host was relaxed with its symmetry kept. On a coarser k-mesh that both codes took, VASP's gap with the supercell's PAW files differs from our DFT code's in HSE06 by −0.023 eV (−0.7%), and in DD-RSH-CAM by −0.018 eV (−0.4%).", "DD-RSH-CAM's share of exact exchange comes from the electronic permittivity in r²SCAN, and wasn't made self-consistent. Fitted to the screening in the random-phase approximation on r²SCAN's bands, its inverse range is 1.30 Å⁻¹.", "The search can still miss a lower structure. In 91 settled defects of a random sample, twelve further random starting structures at each charge that they held lowered the least energy at some Fermi level by over 0.1 eV in 11, in r²SCAN's first supercell. The median of those falls was 0.4 eV (17% of the gap), and the largest 1.9 eV. Counting unstable charges too, 27 of 424 states fell by over 0.1 eV. This record's values include no such further random structures.", "To scale any error here, 0.1 eV is 3% of this crystal's gap in HSE06. The tests and other runs of ours that the methods' notes cite mostly used earlier builds of the programs."], "on r²SCAN": ["Aligned by the mean electrostatic potential, HSE06's valence-band top lies 0.45 eV below r²SCAN's, and its conduction-band bottom 0.22 eV above r²SCAN's, whose gap is 2.70 eV with the supercell's settings. Unless it is said below, a deep level stays put while those edges move, so its depth changes by that edge's shift.", "With r²SCAN, VASP also relaxed the states that are stable or nearly so in a larger supercell, of 128 atoms whose images lie 15.2 Å apart, and corrected them likewise. That changed their energies by 0.00 eV at +1, +0.08 eV at 0, +0.03 eV at −1 and +0.04 eV at −2. The results include those changes, while the structures and the relaxation that follows a capture are the first cell's. Any other charge takes the change of the nearest one that was repeated. Counting from the valence-band top, the first cell alone gave (+1/0) at 0.64 eV; (0/−1) at 1.85 eV; (−1/−2) at 2.98 eV.", "At a charge of 0, with two unpaired electrons and 59% of the atoms' spin on one Pd, it has 4 S at 2.39 to 2.43 Å, where Zn had 4 S at 2.33 Å. At a charge of −1, with one unpaired electron and 70% of the atoms' spin on one Pd, it has 4 S at 2.40 to 2.45 Å, where Zn had 4 S at 2.33 Å. At a charge of +1, with three unpaired electrons and 48% of the atoms' spin on one Pd, it has 4 S at 2.38 Å, where Zn had 4 S at 2.33 Å. At a charge of −2, it has 3 S at 2.32 to 2.39 Å, where Zn had 4 S at 2.33 Å (of which 1 S is now 2.97 Å away), and lies 0.7 Å off the site.", "At a charge of −1 the defect can capture a hole from the valence-band top, which frees 1.81 eV. The atoms then move, by 2.8 amu^½ Å in mass-weighted distance, and give 0.28 eV to phonons, so the emission peaks at 1.53 eV. Of that relaxation, 0.12 eV is the correction for the cell's size, mostly for the ions' polarisation beyond it. The motion and its forces are only those within the cell. By the forces that set off that motion, the phonons' mean energy is 28 meV, and so the Huang–Rhys factor is 10. That makes the band 0.21 eV wide at half its height in the cold, and 0.30 eV at 300 K. The two states' parabolas cross 2.1 eV up, which is the classical barrier to capture without light. Any error in HSE06's gap passes into these energies. Stiff modes rule the phonons' mean energy, so the Huang–Rhys factor is a lower bound. This isn't the light of a transition within Pd's own d or f shells, which wasn't calculated. In our tests of an earlier version of this method in GaN, emission peaks were 0.15 to 0.9 eV too low, or 4 to 26% of its gap.", "Where Pd has a partly filled d or f shell, its levels are less sure, since r²SCAN misplaces such a shell.", "With the Fermi level less than 0.11 eV below the conduction-band bottom its energy is below zero, so it would form until it had pushed the Fermi level back.", "At a charge of +2, where it isn't stable, the last carriers may be the band's own, which only so small a cell holds near the defect. HSE06 often makes so wide a gap too narrow, by a few tenths of an eV or, in the widest, by over 2 eV, so levels may lie further from one edge or both than is given, and one just inside the true gap may be missed. The edges' error also passes into the formation energies of charged states, and of those with a shallow or localised carrier.", "The chemical potentials rest on energies at 0 K in r²SCAN, by our DFT code, of the elements, the host and any competing phases, each relaxed within its symmetry and searched for lower magnetic states in small cells. Those phases were picked from lists of known and predicted crystals by earlier calculations and learned potentials' estimates, so one may have been missed. Unmeasured cells that seem to be only the host with a little of the guest weren't counted.", "The formation energy depends only on the difference between the two chemical potentials, and other pairs may give the same."], "on HSE06": ["Our DFT code then relaxed the perfect cell and six of the defect's structures in HSE06, on the same lattice. The perfect cell's atoms hardly moved. The valence-band top is the perfect cell's highest level, moved by HSE06's step from its k-point to the true top, and the gap of 3.4 eV is HSE06's by our DFT code.", "At each structure's end our DFT code searched for a lower electronic state, with the net spin free. The atoms were held in that search, so it can miss a state that is lower only once they have moved. For the states that count it found none more than 0.03 eV lower.", "With r²SCAN, VASP also relaxed the states that are stable or nearly so in a larger supercell, of 128 atoms whose images lie 15.2 Å apart, and corrected them likewise. That changed their energies by 0.00 eV at +1, +0.08 eV at 0, +0.03 eV at −1 and +0.04 eV at −2. HSE06 wasn't run in that cell, and its energies at those charges are given the same changes. Any other charge takes the change of the nearest one that was repeated.", "As the Fermi level rises through the gap, the defect's charge goes from +1 to 0, then −1, then −2. (+1/0) lies 0.48 eV above the valence-band top and 2.90 eV below the conduction-band bottom. (0/−1) lies 1.65 eV above the valence-band top and 1.72 eV below the conduction-band bottom. (−1/−2) lies 3.11 eV above the valence-band top and 0.27 eV below the conduction-band bottom.", "Counting from the valence-band top, the study from r²SCAN's energies, in the same gap, has (+1/0) at 0.71 eV; (0/−1) at 1.81 eV; (−1/−2) at 2.98 eV.", "At a charge of 0, with two unpaired electrons and 53% of the atoms' spin on one Pd, it has 4 S at 2.37 to 2.40 Å, where Zn had 4 S at 2.33 Å. At a charge of +1, with three unpaired electrons and 42% of the atoms' spin on one Pd, it has 4 S at 2.36 Å, where Zn had 4 S at 2.33 Å. At a charge of −1, with one unpaired electron and 67% of the atoms' spin on one Pd, it has 4 S at 2.37 to 2.44 Å, where Zn had 4 S at 2.33 Å. At a charge of −2, it has 3 S at 2.30 to 2.38 Å, where Zn had 4 S at 2.33 Å (of which 1 S is now 2.96 Å away), and lies 0.7 Å off the site.", "The defect's own relaxation in HSE06 gained 0.02 eV at +2, 0.02 eV at +1, 0.01 eV at 0, 0.00 eV at −1 and 0.00 eV at −2.", "At a charge of 0 the defect can capture an electron from the conduction-band bottom, which frees 1.72 eV. The atoms then move, by 3.0 amu^½ Å in mass-weighted distance, and give 0.32 eV to phonons, so the emission peaks at 1.40 eV. Of that relaxation, 0.12 eV is the correction for the cell's size, mostly for the ions' polarisation beyond it. The motion and its forces are only those within the cell. By the forces that set off that motion, the phonons' mean energy is 31 meV, and so the Huang–Rhys factor is 11. That makes the band 0.24 eV wide at half its height in the cold, and 0.32 eV at 300 K. The two states' parabolas cross 1.5 eV up, which is the classical barrier to capture without light. Any error in HSE06's gap passes into these energies. Stiff modes rule the phonons' mean energy, so the Huang–Rhys factor is a lower bound. This isn't the light of a transition within Pd's own d or f shells, which wasn't calculated. This hybrid's light, as it's calculated here, wasn't checked against measurement.", "Where Pd has a partly filled d or f shell, its levels are less sure, since its starting structures and spins come from semilocal functionals, and a hybrid too can misplace such a shell. That near the conduction-band bottom, and at so high a charge, (−1/−2) may not lie in the gap at all, given the error of the correction for the cell's size.", "HSE06 often makes so wide a gap too narrow, by a few tenths of an eV or, in the widest, by over 2 eV, so levels may lie further from one edge or both than is given, and one just inside the true gap may be missed.", "The search can miss holes that are trapped on separate anions, and the hybrid was given a further start for them only where its notes say so, on one choice of atoms. So a state with several holes may lie lower than any here, by some tenths of an eV or more, which would move or add levels on the valence band's side."], "on DD-RSH-CAM": ["Our DFT code then relaxed the perfect cell and six of the defect's structures in DD-RSH-CAM, on the same lattice. The perfect cell's atoms hardly moved. The valence-band top is the perfect cell's highest level, moved by DD-RSH-CAM's step from its k-point to the true top, and the gap of 4.1 eV is DD-RSH-CAM's by our DFT code. DD-RSH-CAM's share of exact exchange falls from 100% at short range to 18% at long range, which is the inverse of the crystal's electronic permittivity, and is half way between at 0.4 Å.", "At each structure's end our DFT code searched for a lower electronic state, with the net spin free. The atoms were held in that search, so it can miss a state that is lower only once they have moved. For the states that count it found none more than 0.03 eV lower.", "With r²SCAN, VASP also relaxed the states that are stable or nearly so in a larger supercell, of 128 atoms whose images lie 15.2 Å apart, and corrected them likewise. That changed their energies by 0.00 eV at +1, +0.08 eV at 0, +0.03 eV at −1 and +0.04 eV at −2. DD-RSH-CAM wasn't run in that cell, and its energies at those charges are given the same changes. Any other charge takes the change of the nearest one that was repeated.", "As the Fermi level rises through the gap, the defect's charge goes from +1 to 0, then −1, then −2. (+1/0) lies 0.73 eV above the valence-band top and 3.36 eV below the conduction-band bottom. (0/−1) lies 2.08 eV above the valence-band top and 2.01 eV below the conduction-band bottom. (−1/−2) lies 3.79 eV above the valence-band top and 0.30 eV below the conduction-band bottom.", "Counting from the valence-band top, the study from r²SCAN's energies, in HSE06's gap of 3.4 eV, has (+1/0) at 0.71 eV; (0/−1) at 1.81 eV; (−1/−2) at 2.98 eV. That puts (+1/0) 2.67 eV, (0/−1) 1.57 eV and (−1/−2) 0.40 eV below HSE06's conduction-band bottom.", "At a charge of 0, with two unpaired electrons and 59% of the atoms' spin on one Pd, it has 4 S at 2.37 to 2.40 Å, where Zn had 4 S at 2.33 Å. At a charge of +1, with three unpaired electrons and 45% of the atoms' spin on one Pd, it has 4 S at 2.35 Å, where Zn had 4 S at 2.33 Å. At a charge of −1, with one unpaired electron and 75% of the atoms' spin on one Pd, it has 4 S at 2.39 to 2.45 Å, where Zn had 4 S at 2.33 Å. At a charge of −2, it has 3 S at 2.30 to 2.38 Å, where Zn had 4 S at 2.33 Å (of which 1 S is now 2.93 Å away), and lies 0.7 Å off the site.", "In DD-RSH-CAM some of the charge is in a band at a charge of +2, so that state is left out.", "The defect's own relaxation in DD-RSH-CAM gained 0.03 eV at +1, 0.02 eV at 0, 0.00 eV at −1 and 0.01 eV at −2.", "At a charge of −1 the defect can capture a hole from the valence-band top, which frees 2.08 eV. The atoms then move, by 3.3 amu^½ Å in mass-weighted distance, and give 0.35 eV to phonons, so the emission peaks at 1.74 eV. Of that relaxation, 0.13 eV is the correction for the cell's size, mostly for the ions' polarisation beyond it. The motion and its forces are only those within the cell. By the forces that set off that motion, the phonons' mean energy is 29 meV, and so the Huang–Rhys factor is 12. That makes the band 0.23 eV wide at half its height in the cold, and 0.33 eV at 300 K. The two states' parabolas cross 2.2 eV up, which is the classical barrier to capture without light. Any error in DD-RSH-CAM's gap passes into these energies. Stiff modes rule the phonons' mean energy, so the Huang–Rhys factor is a lower bound. This isn't the light of a transition within Pd's own d or f shells, which wasn't calculated. This hybrid's light, as it's calculated here, wasn't checked against measurement.", "Where Pd has a partly filled d or f shell, its levels are less sure, since its starting structures and spins come from semilocal functionals, and a hybrid too can misplace such a shell.", "The search can miss holes that are trapped on separate anions, and the hybrid was given a further start for them only where its notes say so, on one choice of atoms. So a state with several holes may lie lower than any here, by some tenths of an eV or more, which would move or add levels on the valence band's side."]}, "run_times": ["HSE06 single point, with a search for lower states, in our DFT code, 2 runs (54 atoms): 117 to 683 s each on 8 vCPUs (AMD EPYC).", "HSE06 relaxation, with a search for lower states, in our DFT code, 7 runs (54 atoms): 139 to 2,113 s each on 8 vCPUs (AMD EPYC, Intel Xeon).", "HSE06 band edges of the host in our DFT code (2 atoms): 5 s on 16 vCPUs (AMD EPYC).", "DD-RSH-CAM single point, with a search for lower states, in our DFT code, 2 runs (54 atoms): 439 to 1,474 s each on 8 vCPUs (Intel Xeon).", "DD-RSH-CAM relaxation, with a search for lower states, in our DFT code, 7 runs (54 atoms): 151 to 1,497 s each on 8 vCPUs (AMD EPYC, Intel Xeon).", "DD-RSH-CAM band edges of the host in our DFT code (2 atoms): 7 s on 16 vCPUs (AMD EPYC).", "HSE06 single point of a reference in our DFT code, 2 runs (1 to 2 atoms): 12 to 20 s each on 8 vCPUs (AMD EPYC).", "r²SCAN single point, with a search for lower states, in our DFT code, 5 runs (54 atoms): 44 to 105 s each on 8 vCPUs (AMD EPYC, Intel Xeon).", "r²SCAN single point of a reference in our DFT code, 2 runs (1 to 2 atoms): 3 to 4 s each on 8 vCPUs (AMD EPYC).", "G₀W₀ of the host in our DFT code (2 atoms): 15 s on 16 vCPUs (Intel Xeon).", "G₀W₀ of a doped supercell in our DFT code (54 atoms): 144 s on 16 vCPUs (Intel Xeon)."]}